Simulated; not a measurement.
{"formula": "BaGaF6", "space_group": "R-3m", "property": "lattice thermal conductivity", "of": {"temperature_K": 300}, "method": {"name": "harmonic phonons by finite displacements in r²SCAN", "program": "Our DFT code for the forces and phonopy 4.13 for the interpolation, with our own scripts for the force constants and sums", "known_error": "In our tests of r²SCAN, 11 of 136 crystals with a measured structure had an imaginary mode, and in 7 crystals whose lowest mode was at 20i to 73i cm⁻¹, VASP's lay within 9 cm⁻¹ of it."}, "notes": ["The electrons are smeared by 0.15 eV, which weakens any anomaly that comes from the Fermi surface.", "The k-points can move a metal's low modes far: in our tests a denser mesh raised one by half in one metal, and made a large imaginary one real in another.", "The spectrum is that of this magnetic state, and weak moments that the real metal lacks could hide an instability.", "Wavevectors q are in the reciprocal axes of the conventional cell.", "The remaining notes are on the crystal's structure and ground state.", "r²SCAN can give a metal moments that are too large, or that the real one lacks, and can choose the wrong order."], "caution": "The crystal's structure or ground state is in some doubt; see the notes after the results.", "structure": {"cell": {"a": 7.328, "c": 7.281}, "sites": [["Ba", "3a", 0, 0, 0], ["Ga", "3b", 0, 0, 0.5], ["F", "18h", 0.1175, 0.8825, 0.6585]], "relaxed_in": "r²SCAN", "starting_structure": "a calculated one from the Alexandria database"}, "values": {"conductivity_W_per_m_K": null}, "ground_state": {"method": "r²SCAN", "program": "our DFT code", "energy_above_hull_meV_per_atom": 96, "magnetic_order": "ferromagnetic", "kind_of_order_is_decided_in_this_method": false}, "notes_on_the_results": {"notes": ["No conductivity was calculated, since the Boltzmann equation needs every phonon to be real.", "There are imaginary modes at 1 of the 4 wavevectors that were calculated. The lowest calculated mode is 42i cm⁻¹ at q = (1/2, 0, 1/2). It has 65% of its kinetic energy on F and 35% on Ba, and moves the atoms mostly perpendicular to c. F moves furthest. So in r²SCAN the crystal would distort at 0 K, but that functional can invent such a mode in a magnetic metal. In our test it gave a stable ferromagnet (hcp Co) a mode of about 250i cm⁻¹ in two codes, where PBEsol has a real one at 266 cm⁻¹.", "The remaining notes are on the crystal's structure and ground state.", "The magnetic order is undecided, since the lowest states are too close to rank with confidence.", "The crystal's carriers and moments are those of holes in its anions' p bands. A functional without exact exchange spreads such holes too far, and so can a hybrid on the same symmetric structure. A real crystal would probably trap them, on single anions or in bonds between two, and not be a magnetic metal."]}, "run_times": {"this_property": ["Our DFT code, r²SCAN single point, 45 runs (spin-polarised): from 16 s (8 atoms, 10×10×10 k-mesh) to 4.5 min (16 atoms, 980 k-points) on 16 vCPUs, summing to 61 min.", "phonopy, phonon spectrum and thermal properties from given force constants (8 atoms): 1 s on 4 vCPUs (Intel Xeon).", "phonopy, phonon density of states from given force constants (8 atoms): 2 s on 4 vCPUs (Intel Xeon).", "Together these used 16 vCPU-hours."]}}